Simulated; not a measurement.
{"formula": "Cs2ReCl4F2", "space_group": "C2/m", "property": "effective masses", "method": {"name": "r²SCAN+rVV10 without spin–orbit coupling or phonons, as the bare bands' conductivity masses, averaged over each edge's carriers at 300 K", "program": "The DFT code and BoltzTraP2 26.3.1"}, "notes": ["A carrier's mass is the harmonic mean over directions.", "The distance to the next band is the least at one k-point, among the states within 0.1 eV of the edge.", "The masses are averaged over magnetic domains.", "Spin–orbit coupling on its heavy atoms can change the masses markedly.", "The moments are held in their order, which a real crystal may have lost at 300 K. Another order, even of nearly the same energy, can halve or double a heavy mass.", "Values are capped at 50 mₑ. A heavier mass is only rough, and the interpolation's noise can make it far too light.", "The remaining notes are on the crystal's structure and ground state.", "Without a U, the gap in r²SCAN+rVV10 of a compound with moments on an open d shell can be several times too narrow.", "With spin–orbit coupling a gap in r²SCAN+rVV10 is usually too narrow, so it needn't be nearer the real one than the gap without.", "The magnetic orders were compared without spin–orbit coupling, which is strong on Re, and can change which is lowest.", "r²SCAN+rVV10 can choose the wrong magnetic order, or give one to a crystal that really has none."], "caution": "Some of these results are doubtful; see the notes after them.", "structure": {"cell": {"a": 11.76, "b": 6.96, "c": 5.817, "beta": 100.93}, "sites": [["Cs", "4i", 0.3287, 0, 0.6682], ["Re", "2a", 0, 0, 0], ["Cl", "8j", 0.0899, 0.2405, 0.8095], ["F", "4i", 0.1347, 0, 0.2562]], "relaxed_in": "r²SCAN+rVV10", "starting_structure": "a calculated one, made by putting other elements into a structure from the Materials Project or the Crystallography Open Database and relaxing it with the learned potential PET-OMat"}, "values": {"electron_mass_mₑ": "over 50", "electron_masses_by_direction_mₑ": {"at 3° from a": "over 50", "along b": "over 50", "at 3° from the normal to the ab plane": "over 50"}, "electron_density_of_states_mass_mₑ": 21, "effective_density_of_conduction_states_at_300_K_per_cm3": 2.3e+21, "distance_to_the_next_conduction_band_of_its_spin_eV": 0.53, "hole_mass_mₑ": 11, "hole_masses_by_direction_mₑ": {"along a": 5.1, "along b": 14, "normal to the ab plane": "over 50"}, "hole_density_of_states_mass_mₑ": 12, "effective_density_of_valence_states_at_300_K_per_cm3": 1e+21, "distance_to_the_next_valence_band_of_its_spin_eV": 0.04}, "ground_state": {"method": "r²SCAN+rVV10", "program": "dft", "energy_above_hull_meV_per_atom": 42, "magnetic_order": "antiferromagnetic"}, "notes_on_the_results": {"notes": ["Electrons: 66 mₑ at 3° from a, 120 along b and 1400 at 3° from the normal to the ab plane, with a harmonic mean of 120. Their density-of-states mass, with all bands and valleys, is 20.6 mₑ. At the edge's own wavevector, the next band of its spin lies 0.62 eV higher. Among the states within 0.1 eV of the edge, that vertical distance falls to about 0.53 eV.", "Holes: 5.06 mₑ along a, 14.2 along b and 290 normal to the ab plane, with a harmonic mean of 11.0. Their density-of-states mass, with all bands and valleys, is 11.6 mₑ. At the edge's own wavevector, the next band of its spin lies 0.09 eV lower. Among the states within 0.1 eV of the edge, that vertical distance falls to about 0.04 eV.", "The gap of these bands, 1.77 eV, is well under HSE06's, 3.00, so their edges may be other states than the real ones, or have other shapes.", "The magnetic cell is twice as large as the crystal's primitive cell. That folds the bands, so the next band can be the same one, brought from another wavevector."], "on_the_method": {"known_error": "We have no test on magnets or on bands as narrow as its electrons' and holes', whose masses depend strongly on the functional, and whose real carriers often hop as small polarons."}}, "run_times": {"this_property": ["r²SCAN+rVV10 single point with band energies, 4 runs (18 atoms, 96 k-points, spin-polarised): from 44 s (bands at 62 k-points) to 2.7 min (bands at 320 k-points) on 16 vCPUs (Intel Xeon), summing to 7.9 min.", "BoltzTraP2, band interpolation and Boltzmann transport (18 atoms, 8 bands, 284 irreducible k-points): 4 s on 4 vCPUs (Intel Xeon).", "Together these used 2.1 vCPU-hours."]}}